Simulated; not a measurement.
{"formula": "La6InSn", "space_group": "P4/mmm", "property": "magnetic ground state among collinear orders", "method": {"name": "r²SCAN", "program": "dft", "known_error": "On metals with no moment on V to Ni or in an f shell in our tests, it told rightly whether a magnet has a net moment or is an antiferromagnet in 4 of 7, gave moments to 7 of 18 that have no magnetic order, and made weak magnets' moments several times too large. Its competing phases and elements may have used any of our builds. Put on one zero, their energies agreed within 0.13 meV per atom in nine of ten, but about one magnetic run in fifty ended in another state."}, "notes": ["The moments are spins alone, and a site's is that within a sphere whose radius is about 0.4 of its atom's shortest bond.", "A label such as La1 counts that element's sites, in the structure's order.", "The values with spin–orbit coupling rest on a further run, with no atom moved and the spins started along c. All the others leave it out.", "The polarisation is averaged over about 0.1 eV."], "caution": "Some of these results are doubtful; see the notes after them.", "structure": {"cell": {"a": 5.068, "c": 10.126}, "sites": [["La", "1a", 0, 0, 0], ["La", "1b", 0, 0, 0.5], ["La", "4i", 0, 0.5, 0.2519], ["In", "1c", 0.5, 0.5, 0], ["Sn", "1d", 0.5, 0.5, 0.5]], "relaxed_in": "r²SCAN", "starting_structure": "a calculated one from the Alexandria database"}, "values": {"magnetic_order": "ferromagnetic", "kind_of_order_is_decided_in_this_method": false, "net_moment_μB_per_formula_unit": 1.47, "magnetisation_T": 0.066, "site_moments_μB": {"La1": 0.17, "La2": 0.15, "La3": 0.16, "In": -0.03}, "spin_polarisation_at_fermi_level_percent": 3, "with_spin_orbit": {"sizes_of_spin_moments_μB": {"La": 0.34}, "net_spin_moment_μB_per_formula_unit": 3.12}, "without_it_on_the_same_k_points": {"sizes_of_spin_moments_μB": {"La": 0.34}, "net_spin_moment_μB_per_formula_unit": 3.11}, "list_of_orders": [{"order": "parallel spins", "energy_meV_per_magnetic_atom": 0}, {"order": "no moments", "energy_meV_per_magnetic_atom": 6.2}]}, "ground_state": {"method": "r²SCAN", "program": "dft", "energy_above_hull_meV_per_atom": 0}, "notes_on_the_results": {"notes": ["By their coarse meshes of k-points, the list's energies can be several meV off.", "The magnetic order is undecided, since the lowest states are too close to rank with confidence. One of them has no moments, and the values are for another. DFT often gives a metal weak moments that the real one lacks, so this one's may not be real.", "This is the lowest state found from seven collinear starts. The list's distances and energies, per La, are from rougher runs with fewer k-points, on the structure relaxed from parallel spins. With the full k-points, and relaxed only where that promised a gain, the best other state lies 1.6 meV per La higher.", "Its states at the Fermi level have no value with spin–orbit coupling, since the ground state and the further runs with it and without it don't all have the same net moment, which may or may not be the coupling's doing."]}}